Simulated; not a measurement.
{"formula": "Ti2NbNi2Zn2", "space_group": "R-3m", "property": "relaxed structure and formation energy", "method": {"name": "r²SCAN", "program": "dft", "known_error": "On alloys and other crystals with few anions or none in our tests, it missed measured formation enthalpies by 0.05 eV per atom and volumes by 1.5% on average. Its competing phases and elements may have used any of our builds. Put on one zero, their energies agreed within 0.13 meV per atom in nine of ten, but about one magnetic run in fifty ended in another state."}, "notes": ["A learned potential took the relaxation's first steps, and DFT finished it. No distortion of lower symmetry was looked for, except any that an order of spins or orbitals brings, so the crystal may be unstable against one.", "The hull is built from a list of measured and predicted phases of these elements, in the same method. Most of those were relaxed by a learned potential and then loosely by DFT, which in a few left the potential's cell as it was.", "In our tests the cohesive energies of 22 transition metals missed by 0.4 eV per atom on average, and a compound carries its elements' errors in proportion.", "The states at the Fermi level are averaged over about 0.1 eV.", "Our list of phases has no other structure of this formula, so none was compared."], "structure": {"cell": {"a": 4.21, "c": 19.847}, "sites": [["Ti", "6c", 0, 0, 0.3977], ["Nb", "3a", 0, 0, 0], ["Ni", "6c", 0, 0, 0.2598], ["Zn", "6c", 0, 0, 0.1382]], "relaxed_in": "r²SCAN", "before_relaxation": {"source": "a calculated one from the Alexandria database", "space_group": "R-3m", "cell": {"a": 4.258, "c": 19.981}, "sites": [["Ti", "6c", 0, 0, 0.3973], ["Nb", "3a", 0, 0, 0], ["Ni", "6c", 0, 0, 0.2607], ["Zn", "6c", 0, 0, 0.138]]}}, "values": {"formation_energy_eV_per_atom": -0.213, "energy_above_hull_meV_per_atom": 120, "cohesive_energy_eV_per_atom": 4.22, "band_gap_eV": 0.0, "states_at_fermi_level_per_eV_per_atom": 0.64, "unenhanced_sommerfeld_coefficient_mJ_per_K2_per_mol_of_atoms": 1.51, "density_g_per_cm3": 7.14, "volume_Å3_per_atom": 14.51, "magnetic_order": "none", "dimensions_of_bonding": 3, "is_polar": false, "nearest_neighbours_Å": {"Ni–Zn": 2.41, "Ti–Ni": 2.44, "Nb–Zn": 2.74}, "neighbours": {"Ti": "4 Ni (3 at 2.44 and 1 at 2.74 Å), 3 Nb at 2.75 Å and 3 Zn at 2.84 Å", "Nb": "2 Zn at 2.74 Å, 6 Ti at 2.75 Å and 6 Ni at 2.84 Å", "Ni": "4 Zn (1 at 2.41 and 3 at 2.75 Å), 4 Ti (3 at 2.44 and 1 at 2.74 Å) and 3 Nb at 2.84 Å", "Zn": "4 Ni (1 at 2.41 and 3 at 2.75 Å), 3 Zn at 2.68 Å, 1 Nb at 2.74 Å and 3 Ti at 2.84 Å"}, "shortest_distances_of_other_pairs_Å": {"Ti–Ti": 3.53, "Ni–Ni": 3.8}, "lowest_mixture_of_other_formulas": [{"formula": "TiNiZn", "space_group": "Cmcm", "share_of_atoms": 0.357, "formation_energy_eV_per_atom": -0.384, "structure_is_from": "Alexandria"}, {"formula": "TiNi", "space_group": "Cmcm", "share_of_atoms": 0.333, "formation_energy_eV_per_atom": -0.4, "structure_is_from": "the Materials Project"}, {"formula": "Nb6Zn7", "space_group": "R-3m", "share_of_atoms": 0.309, "formation_energy_eV_per_atom": -0.204, "structure_is_from": "the Materials Project"}], "energy_above_that_mixture_meV_per_atom": 120}, "notes_on_the_results": {"notes": ["The formation energy is relative to ω-Ti (lower in r²SCAN than its usual form), bcc Nb, ferromagnetic fcc Ni and hcp Zn.", "No lower state came from starting with parallel or opposed spins."]}, "run_times": {"relaxation_and_ground_state": ["The learned potential PET-OMat, first guess at the structure, which DFT may not use (7 atoms): 10 s on 4 vCPUs (Intel Xeon).", "r²SCAN single point, 8 runs: from 7 s (7 atoms, 108 k-points, spin-polarised) to 18 s (14 atoms, 169 k-points, spin-polarised, light settings) on 4 vCPUs, summing to 84 s.", "r²SCAN single point, 2 runs (14 atoms, 196 k-points, spin-polarised, light settings): 16 to 22 s each on 16 vCPUs.", "r²SCAN relaxation (7 atoms, 392 k-points, 6 steps): 16 s on 4 vCPUs (AMD EPYC).", "r²SCAN single point with band energies (7 atoms, 500 k-points, bands at 213 k-points): 16 s on 4 vCPUs (AMD EPYC).", "Together these used 19 vCPU-minutes."]}}